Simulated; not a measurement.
{"formula": "BaZnMnF7", "space_group": "P2_1/c", "property": "effective masses", "method": {"name": "r²SCAN+U without spin–orbit coupling or phonons, as the bare bands' conductivity masses, averaged over each edge's carriers at 300 K", "program": "The DFT code and BoltzTraP2 26.3.1"}, "notes": ["A carrier's mass is the harmonic mean over directions.", "The distance to the next band is the least at one k-point, among the states within 0.1 eV of the edge.", "A density-of-states mass is that of one band with both spins which would hold as many carriers.", "The moments are held in their order, which a real crystal may have lost at 300 K. Another order, even of nearly the same energy, can halve or double a heavy mass.", "Values are capped at 50 mₑ. A heavier mass is only rough, and the interpolation's noise can make it far too light.", "These masses can depend strongly on the U, and with the same U two codes differed by a quarter in one of our tests. Real carriers in such a crystal may hop as small polarons, which are left out.", "Coordinates of k are in the reciprocal axes of the conventional cell.", "The remaining notes are on the crystal's structure and ground state.", "In our tests on five chlorides and bromides, the gap in r²SCAN with a U was up to 1.5 eV too narrow. We have tested no fluoride, whose gap may be several eV too narrow.", "r²SCAN+U can choose the wrong magnetic order, or give one to a crystal that really has none."], "caution": "Some of these results are doubtful; see the notes after them.", "structure": {"cell": {"a": 5.715, "b": 9.846, "c": 9.446, "beta": 93.96}, "sites": [["Ba", "4e", 0.2293, 0.1863, 0.4985], ["Zn", "4e", 0.193, 0.5986, 0.3112], ["Mn", "4e", 0.3086, 0.6115, 0.6904], ["F", "4e", 0.0198, 0.7213, 0.7585], ["F", "4e", 0.1157, 0.5396, 0.1207], ["F", "4e", 0.1386, 0.0451, 0.1325], ["F", "4e", 0.239, 0.6886, 0.5116], ["F", "4e", 0.3685, 0.0606, 0.8797], ["F", "4e", 0.3893, 0.5405, 0.8643], ["F", "4e", 0.471, 0.7234, 0.2532]], "relaxed_in": "r²SCAN+U (U = 1.7 eV on Mn)", "starting_structure": "a calculated one from the Materials Project"}, "values": {"electron_mass_mₑ": 9.4, "electron_masses_by_direction_mₑ": {"at 2° from [101]": 3.7, "along b": 25, "at 26° from a": "over 50"}, "electron_density_of_states_mass_mₑ": 9.3, "effective_density_of_conduction_states_at_300_K_per_cm3": 7.1e+20, "conduction_bottom_at": "zone-boundary point k = (0.5, 0, 0)", "distance_to_the_next_conduction_band_of_its_spin_eV": 0.0, "distance_to_the_conduction_bottom_of_the_other_spin_eV": 2.17, "hole_mass_mₑ": 6.4, "hole_masses_by_direction_mₑ": {"along b": 4.2, "along a": 4.5, "normal to the ab plane": "over 50"}, "hole_density_of_states_mass_mₑ": 5.9, "effective_density_of_valence_states_at_300_K_per_cm3": 3.6e+20, "valence_top_at": "Γ", "distance_to_the_next_valence_band_of_its_spin_eV": 0.0, "distance_to_the_valence_top_of_the_other_spin_eV": 0.99}, "ground_state": {"method": "r²SCAN+U", "program": "dft", "energy_above_hull_meV_per_atom": 7, "magnetic_order": "ferromagnetic", "kind_of_order_is_decided_in_this_method": false}, "notes_on_the_results": {"notes": ["Electrons, whose edge lies at the zone-boundary point k = (0.5, 0, 0): 3.71 mₑ at 2° from [101], 25.4 along b and 83 at 26° from a, with a harmonic mean of 9.36. Their density-of-states mass, that of one band with both spins which would hold as many carriers as all their valleys do, is 9.31 mₑ. At the edge's own wavevector, the next band of its spin lies 0.08 eV higher. Among the states within 0.1 eV of the edge, that vertical distance falls to zero. The other spin's edge lies about 2.17 eV higher.", "Holes, whose edge lies at Γ: 4.18 mₑ along b, 4.46 along a and 240 normal to the ab plane, with a harmonic mean of 6.41. Their density-of-states mass, that of one band with both spins which would hold as many carriers as all their valleys do, is 5.95 mₑ. At the edge's own wavevector, the next band of its spin lies 0.01 eV lower. Among the states within 0.1 eV of the edge, that vertical distance falls to zero. The other spin's edge lies about 0.99 eV lower.", "The gap of these bands, 1.80 eV, is well under HSE06's, 3.62, but HSE06 can overstate the gaps of such compounds, so either may be the nearer.", "The remaining notes are on the crystal's structure and ground state.", "The magnetic order is undecided, since the lowest states are too close to rank with confidence.", "The gap depends on the order: in r²SCAN+U and on the same k-points, another state, with opposed spins and no net moment, has a gap that is 0.09 eV wider."], "on_the_method": {"known_error": "We have no test on magnets or on bands as narrow as its electrons' and holes', whose masses depend strongly on the functional and the U, and whose real carriers often hop as small polarons."}}, "run_times": {"this_property": ["r²SCAN+U single point with band energies, 9 runs (40 atoms, 84 k-points, spin-polarised): from 38 s (bands at 2 k-points) to 3.9 min (bands at 160 k-points) on 16 vCPUs, summing to 20 min.", "BoltzTraP2, band interpolation and Boltzmann transport (40 atoms, 8 bands, 427 irreducible k-points): 6 s on 4 vCPUs (AMD EPYC).", "Together these used 5.4 vCPU-hours."]}}